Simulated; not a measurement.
{"formula": "SrGe2P2", "space_group": "P4_2mc", "property": "point defect", "of": {"defect": "P vacancy"}, "method": {"name": "DD-RSH-CAM supercell at one k-point, with the atoms held where r²SCAN left them after a search in PBEsol, and corrected for its size", "program": "VASP 6.6.1, with our DFT code for the band gap and the permittivities, our DFT code for the step to the valence-band top, and pydefect 0.10.1 for the correction", "known_error": "Seven anion vacancies' levels were 0.2 eV from measured ones on average. Any check of this hybrid's levels against measurement, here or in the notes, used r²SCAN's step from the supercell's highest filled level to the valence-band top. None was repeated with the hybrid's own step, which is used here. That step is calculated in our DFT code, and is taken to be the same in VASP."}, "notes": ["Charges from +3 to −1 were calculated, in a supercell of 60 atoms whose images lie 10.7 Å apart. There, at one mean-value k-point, away from Γ, VASP relaxed 14 defect structures with PBEsol, and then, with r²SCAN, the best at each charge that the defect held. A relaxation stops, often at its first step in the second functional, once it is predicted to gain under 4 meV more in the first or 8 meV in the second, and that gain is counted. One that runs out of steps may have up to 50 meV left. The size correction (after Kumagai and Oba) uses a static permittivity of 17 to 21 by axis."], "caution": "Some of these results are doubtful; see the notes after them.", "values": {"host_band_gap_eV": 1.13, "stable_charges": [1, 0, -1], "transition_levels": [{"charges": "+1/0", "above_valence_band_eV": 0.55, "below_conduction_band_eV": 0.58}, {"charges": "0/-1", "above_valence_band_eV": 0.62, "below_conduction_band_eV": 0.51}]}, "structure": {"cell": {"a": 7.532, "c": 8.321}, "sites": [["Sr", "2a", 0, 0, 0], ["Sr", "2c", 0, 0.5, 0.0297], ["Ge", "4e", 0.1655, 0.5, 0.6195], ["Ge", "4e", 0.3301, 0.5, 0.3674], ["P", "8f", 0.2302, 0.2433, 0.7603]], "relaxed_in": "r²SCAN", "starting_structure": "a guess, made by putting other elements into another crystal's structure, and relaxing or resizing it with learned potentials"}, "ground_state": {"method": "r²SCAN", "program": "our DFT code", "energy_above_hull_meV_per_atom": 21, "magnetic_order": "none"}, "notes_on_the_results": {"notes": ["VASP then ran DD-RSH-CAM on three of the defect's structures and on the perfect cell, with the atoms held. Those are the states that were stable in r²SCAN or might become so, and the hybrid hasn't tested any other charge. The valence-band top is the perfect cell's highest level, moved by DD-RSH-CAM's own step from its k-point to the true top, and the gap of 1.1 eV is DD-RSH-CAM's by our DFT code. The step from the perfect cell's highest filled level to the valence-band top is 0.54 eV, by two DD-RSH-CAM runs in our DFT code on r²SCAN's structures: the perfect supercell at its one k-point, and the crystal's own cell on a k-mesh. Having only one k-point shifts that level, usually downwards through the exact exchange, and counting the step from it cancels that error. DD-RSH-CAM's share of exact exchange falls from 100% at short range to 10% at long range, which is the inverse of the crystal's electronic permittivity, and is half way between at 0.4 Å.", "As the Fermi level rises through the gap, the defect's charge goes from +1 to 0, then −1. (+1/0) lies 0.55 eV above the valence-band top and 0.58 eV below the conduction-band bottom. (0/−1) lies 0.62 eV above the valence-band top and 0.51 eV below the conduction-band bottom.", "Counting from the valence-band top, the study from r²SCAN's energies, in HSE06's gap of 1.1 eV, has (+1/0) at 0.53 eV; (0/−1) at 0.63 eV. That puts (+1/0) 0.59 eV and (0/−1) 0.49 eV below HSE06's conduction-band bottom.", "At a charge of +1, its 2 nearest Ge (at first 2.31 Å away) move about 0.25 Å inwards, and two Ge have formed a bond of 2.78 Å. At a charge of 0, with one unpaired electron and 52% of the atoms' spin on three Ge, its 2 nearest Ge (at first 2.31 Å away) move about 0.3 Å inwards. At a charge of −1, its 2 nearest Ge (at first 2.31 Å away) move about 0.3 Å inwards.", "The charge 0 is stable by only 0.03 eV, which is within this method's error, so it may not be stable at all.", "The remaining notes are on the crystal's structure and ground state.", "At its size, the gap in r²SCAN is typically 20 to 40% too narrow, by our tests, and can be under half the real one."]}, "run_times": {"this_property": ["Our DFT code, r²SCAN DFPT permittivity and Born charges with their ground state (20 atoms, 48 k-points, 6×6×6 k-mesh for the density and further k-points of its own for the field's response): 3.2 min on 16 vCPUs (Intel Xeon).", "Our DFT code, RPA@r²SCAN dielectric matrix at one q-point with its ground state (20 atoms, 1 k-point, 1,969 empty bands, 150 eV screening cutoff): 72 s on 16 vCPUs (Intel Xeon).", "Our DFT code, DD-RSH-CAM single point (20 atoms, 32 k-points): 3.2 min on 16 vCPUs (Intel Xeon).", "Our DFT code, DD-RSH-CAM's screened stand-in single point with band energies (20 atoms, 32 k-points, bands at 2 k-points): 4.6 min on 16 vCPUs (Intel Xeon).", "Our DFT code, r²SCAN single point (20 atoms, 3×3×3 k-mesh): 15 s on 4 vCPUs (AMD EPYC).", "Our DFT code, HSE06 single point with band energies (20 atoms, 32 k-points, bands at 2 k-points): 2.7 min on 16 vCPUs (AMD EPYC).", "Our DFT code, r²SCAN single point with band energies (20 atoms, 54 k-points, bands at 4 k-points): 21 s on 4 vCPUs (AMD EPYC).", "Our DFT code, r²SCAN DFPT Γ-point phonons, permittivity and Born charges with their ground state (20 atoms, 48 k-points, 6×6×6 k-mesh for the density and further k-points of its own for the field's response): 3.0 min on 16 vCPUs (Intel Xeon).", "pydefect, finite-size charge corrections, 15 runs: 2 to 3 s each on 4 vCPUs, summing to 34 s.", "Our DFT code, DD-RSH-CAM single point of the perfect supercell for the step to the valence-band top (60 atoms, 1 k-point): 34 s on 16 vCPUs (Intel Xeon).", "Our DFT code, DD-RSH-CAM single point with band edges for the step to the valence-band top (20 atoms, 48 k-points): 54 s on 16 vCPUs (Intel Xeon).", "Its runs, timed or not, include those on the perfect crystal, and the semilocal search for the defect's structures."]}}